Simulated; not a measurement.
{"formula": "Sr3InGa3", "space_group": "C2/m", "property": "Bader charges", "method": {"name": "r²SCAN, with Bader's analysis of the density", "program": "our DFT code", "known_error": "In our tests on over 100 crystals, our DFT code's and VASP's mean charges of an element differed by 0.01 e in the median, and by about 0.3 e at most, in perchlorates, where our DFT code's match a calculation with all the electrons."}, "notes": ["Sites are numbered by element in the order of the structure's list, and are given only where an element's atoms differ by 0.05 e or more.", "A Bader charge is not an oxidation state: in a salt it's usually smaller, and in an alloy it also counts how the atoms share the space.", "Our own script averages the atoms' charges, and gives any maximum of the density on a bond between two like atoms of a non-metal or metalloid to those atoms.", "Electrons between the atoms, as in an electride, count as an atom's unless the density has a maximum there."], "structure": {"cell": {"a": 11.593, "b": 4.817, "c": 15.643, "beta": 110.87}, "sites": [["Sr", "4i", 0.033, 0, 0.3799], ["Sr", "4i", 0.1072, 0, 0.924], ["Sr", "4i", 0.245, 0, 0.2254], ["In", "4i", 0.2573, 0, 0.6047], ["Ga", "4i", 0.3754, 0, 0.4652], ["Ga", "4i", 0.4053, 0, 0.9249], ["Ga", "4i", 0.4575, 0, 0.7764]], "relaxed_in": "r²SCAN", "starting_structure": "a calculated one from the Alexandria database"}, "values": {"mean_charges_e": {"Sr": 1.3, "In": -0.59, "Ga": -1.1}, "charges_of_unlike_sites_e": {"Ga1": -0.71, "Ga2": -1.29, "Ga3": -1.31}, "mean_basin_volumes_Å3": {"Sr": 22.5, "In": 31.8, "Ga": 34.9}}, "ground_state": {"method": "r²SCAN", "program": "our DFT code", "energy_above_hull_meV_per_atom": 46, "magnetic_order": "none"}, "run_times": {"this_property": ["Our DFT code, r²SCAN single point with Bader charges (14 atoms, 240 k-points): 26 s on 16 vCPUs (AMD EPYC)."]}}